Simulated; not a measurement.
{"formula": "Ti5SnSb2", "space_group": "I4/mcm", "property": "magnetic ground state among collinear orders", "method": {"name": "r²SCAN", "program": "dft", "known_error": "On metals with no moment on V to Ni or in an f shell in our tests, it told rightly whether a magnet has a net moment or is an antiferromagnet in 4 of 7, gave moments to 7 of 18 that have no magnetic order, and made weak magnets' moments several times too large."}, "notes": ["The moments are spins alone, and a site's is that within a sphere whose radius is about 0.4 of its atom's shortest bond.", "A label such as Ti1 counts that element's sites, in the structure's order.", "The values with spin–orbit coupling rest on a further run, with no atom moved and the spins started along c. All the others leave it out.", "The polarisation is averaged over about 0.1 eV."], "caution": "Some of these results are doubtful; see the notes after them.", "structure": {"cell": {"a": 10.507, "c": 5.41}, "sites": [["Ti", "4b", 0, 0.5, 0.25], ["Ti", "16k", 0.0777, 0.2289, 0], ["Sn", "4a", 0, 0, 0.25], ["Sb", "8h", 0.1635, 0.6635, 0]], "relaxed_in": "r²SCAN", "starting_structure": "a calculated one, made by putting other elements into a structure from the Materials Project or the Crystallography Open Database and relaxing it with the learned potential PET-OMat"}, "values": {"magnetic_order": "ferromagnetic", "kind_of_order_is_decided_in_this_method": false, "net_moment_μB_per_formula_unit": 0.55, "magnetisation_T": 0.043, "site_moments_μB": {"Ti1": 0.03, "Ti2": 0.1}, "spin_polarisation_at_fermi_level_percent": 15, "with_spin_orbit": {"net_spin_moment_μB_per_formula_unit": 0.68}, "without_it_on_the_same_k_points": {"net_spin_moment_μB_per_formula_unit": 0.68}, "list_of_orders": [{"order": "parallel spins", "energy_meV_per_magnetic_atom": 0}, {"order": "no moments", "energy_meV_per_magnetic_atom": 1.8}]}, "ground_state": {"method": "r²SCAN", "program": "dft", "energy_above_hull_meV_per_atom": 0}, "notes_on_the_results": {"notes": ["By their coarse meshes of k-points, the list's energies can be several meV off.", "The magnetic order is undecided, since the lowest states are too close to rank with confidence. One of them has no moments, and the values are for another. DFT often gives a metal weak moments that the real one lacks, so this one's may not be real.", "This is the lowest state found from seven collinear starts. The list's distances and energies, per magnetic atom, are from rougher runs with fewer k-points, on the structure relaxed from parallel spins. With the full k-points, and relaxed only where that promised a gain, the best other state lies 1.0 meV per magnetic atom higher. The atoms that count as magnetic here are 4/5 of the Ti."]}}